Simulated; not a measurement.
{"formula": "Hf5Ga6", "space_group": "Cmmm", "property": "electric field gradients and quadrupole couplings", "method": {"name": "r²SCAN", "program": "dft", "known_error": "In our tests on 74 crystals, 83 quadrupole couplings of various elements lay typically 10% from the measured ones, and within 25% four times in five, though small ones can be far off."}, "notes": ["The gradients are for atoms at rest. Vzz is the tensor's principal value of largest size. A coupling is the size of eQVzz/h, for the isotope's tabulated quadrupole moment Q (Stone, IAEA, INDC(NDS)-0833, 2021). A site's number counts its element's sites in the structure's order.", "Spin–orbit coupling is left out, which can move the gradients at and beside Hf. In our tests it moved some heavy elements' by next to nothing, and Bi's in Bi₂Se₃ by over half."], "caution": "Some of these results are doubtful; see the notes after them.", "values": {"sites": {"Hf1": {"Vzz_1e21_V_per_m2": 6.11, "asymmetry": 0.07, "isotope": "177Hf", "quadrupole_coupling_size_MHz": 498, "highest_NQR_line_MHz": 107}, "Hf2": {"Vzz_1e21_V_per_m2": -1.7, "asymmetry": 0.37, "isotope": "177Hf", "quadrupole_coupling_size_MHz": 139, "highest_NQR_line_MHz": 29.3}, "Hf3": {"Vzz_1e21_V_per_m2": -3.28, "asymmetry": 0.12, "isotope": "177Hf", "quadrupole_coupling_size_MHz": 267, "highest_NQR_line_MHz": 57.1}, "Ga1": {"Vzz_1e21_V_per_m2": -2.26, "asymmetry": 0.89, "Vzz_axis": "along c", "isotope": "69Ga", "quadrupole_coupling_size_MHz": 9.34, "highest_NQR_line_MHz": 5.25}, "Ga2": {"Vzz_1e21_V_per_m2": 2.58, "asymmetry": 0.19, "Vzz_axis": "along b", "isotope": "69Ga", "quadrupole_coupling_size_MHz": 10.7, "highest_NQR_line_MHz": 5.37}, "Ga3": {"Vzz_1e21_V_per_m2": 1.4, "asymmetry": 0.87, "Vzz_axis": "along a", "isotope": "69Ga", "quadrupole_coupling_size_MHz": 5.78, "highest_NQR_line_MHz": 3.23}}}, "structure": {"cell": {"a": 3.827, "b": 27.397, "c": 3.816}, "sites": [["Hf", "2a", 0, 0, 0], ["Hf", "4i", 0, 0.3802, 0], ["Hf", "4j", 0, 0.1962, 0.5], ["Ga", "4i", 0, 0.2795, 0], ["Ga", "4j", 0, 0.0959, 0.5], ["Ga", "4j", 0, 0.4576, 0.5]], "relaxed_in": "r²SCAN", "starting_structure": "a calculated one from the Alexandria database"}, "ground_state": {"method": "r²SCAN", "program": "dft", "energy_above_hull_meV_per_atom": 41, "magnetic_order": "none"}, "notes_on_the_results": {"notes": ["By Löwdin's projections, Ga1's p orbital along the axis of Vzz holds 0.91 electrons, and the two across it 0.83 each on average; Ga2's p orbital along the axis of Vzz holds 0.84 electrons, and the two across it 0.85 each on average; Ga3's p orbital along the axis of Vzz holds 0.80 electrons, and the two across it 0.85 each on average. These counts move charge from anions to cations, so they compare only between sites with like neighbours, and to about 0.03 electron. In our tests an imbalance of under 0.2 electron followed the gradient poorly.", "At Hf1, Hf2 and Hf3, a coarser mesh of k-points may change the gradient by up to a quarter, or by 0.04 × 10²¹ V/m² where it is small.", "Where the asymmetry is near 1, Vzz's sign and axis say little."]}, "run_times": {"this_property": ["r²SCAN single point with electric field gradients (11 atoms, 1,040 k-points): 22 s on 16 vCPUs (AMD EPYC).", "r²SCAN single point with electric field gradients (11 atoms, 448 k-points): 51 s on 4 vCPUs (AMD EPYC).", "r²SCAN single point (11 atoms, 448 k-points): 95 s on 4 vCPUs (Intel Xeon).", "Together these used 16 vCPU-minutes."]}}